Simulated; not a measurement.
{"formula": "HfH2", "space_group": "I4/mmm", "property": "dilute substitutional solute", "of": {"solute": "Ir"}, "method": {"name": "r²SCAN supercell, relaxed in a fixed cell and corrected for its strain", "program": "dft", "known_error": "In pure non-magnetic metals, plain r²SCAN missed 22 measured heats of solution by 0.13 eV on average and up to 0.5, 32 changes of volume by 0.6 Å³ and up to 3.8, with transition metals' the worst, and 18 bindings with a vacancy by 0.07 eV and up to 0.2, and all three heats at saturation were 0.3 to 0.7 eV too high; no compound was checked."}, "notes": ["One atom of Ir took the place of one of Hf or H in a supercell of 81 atoms that repeats every 9.8 Å, and the atoms were relaxed in the fixed cell. Each of two unlike sites was calculated.", "The values leave out spin–orbit coupling."], "structure": {"cell": {"a": 3.465, "c": 4.308}, "sites": [["Hf", "2a", 0, 0, 0], ["H", "4d", 0, 0.5, 0.25]], "relaxed_in": "r²SCAN", "starting_structure": "a measured one from the Crystallography Open Database"}, "values": {"replaces": "Hf", "heat_of_solution_from_its_element_eV": 2.43, "chemical_potential_of_the_replaced_atom_for_that_heat_from_its_element_eV": -0.38, "heat_of_solution_at_saturation_eV": 4.16, "change_of_volume_Å3_per_solute_atom": -0.3}, "ground_state": {"method": "r²SCAN", "program": "dft", "energy_above_hull_meV_per_atom": 0, "magnetic_order": "none"}, "notes_on_the_results": {"notes": ["Its heat of solution on Hf is 2.43 eV, counted from fcc Ir (space group Fm-3m). By these energies the host can't form from its gas at 1000 K and 1 bar, so that is in the growth that needs the least of it, with a chemical potential, counted from the element at 0 K, of −0.38 eV for Hf, in equilibrium with solid Hf₂H₃ (structure by analogy). The heat would be 3.76 eV on H. At saturation the heat on Hf is 4.16 eV, with chemical potentials, counted from the elements at 0 K, of −1.73 eV for Ir and −0.38 eV for Hf, in equilibrium with solid Hf₂H₃ (structure by analogy) and solid HfIr (structure by analogy). That heat depends on how stable solid Hf₂H₃ and solid HfIr really are, for which only a predicted structure was used. The higher the heat at saturation, the less dissolves.", "With the Ir on Hf, relaxing moves the nearest atoms: 8 H by 0.04 Å outwards. The Ir ends 0.54 Å off the site, and as nearest neighbours has 4 H at 1.81 Å. By the cell's stress and the host's bulk modulus, each atom of Ir would shrink the crystal by 0.3 Å³, or 3% of a mean atom's volume. The Ir has next to no moment.", "On H the Ir would change the volume by +24.6 Å³, ends 1.20 Å off the site, and has 1 H at 1.81 Å.", "No site between the atoms was calculated. Each cell was relaxed again after the Ir had been pushed 0.3 Å off its place, so that no symmetry could hold it. That lowered the cell's energy by 0.09 eV for the lone Ir on Hf and 2.26 eV for the lone Ir on H, and the results above are for those forms. A lower form may still have been missed. Zero-point motion and the entropy of vibrations are left out."]}, "run_times": {"this_property": ["Choice of a supercell: 3 s on 16 vCPUs (AMD EPYC).", "r²SCAN single point, 3 runs (3 atoms, 5,184 k-points): 10 to 12 s each on 4 vCPUs (Intel Xeon), summing to 33 s.", "r²SCAN single point, 8 runs (81 atoms): from 41 s (3×3×3 k-mesh, spin-polarised) to 12 min (192 k-points) on 16 vCPUs (Intel Xeon), summing to 33 min.", "r²SCAN relaxation in a fixed cell, 8 runs (81 atoms, 3×3×3 k-mesh): from 21 s (4 steps) to 6.2 min (14 steps) on 16 vCPUs (Intel Xeon), summing to 15 min.", "Together these used 13 vCPU-hours.", "Its runs, timed or not, include those on the perfect crystal, but not any shared ones behind its elements' energies and its competing phases."]}}